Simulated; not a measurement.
{"formula": "Na2SmSbS4", "space_group": "P2/m", "property": "relaxed structure and formation energy", "method": {"name": "r²SCAN", "program": "our DFT code", "known_error": "On compounds of trivalent lanthanides with 4f in the core in our tests, it missed measured volumes by 1.5% and five formation enthalpies by 0.1 eV per atom on average. Its competing phases and elements may have used any of our builds. Put on one zero, their energies agreed within 0.13 meV per atom in nine of ten, but about one magnetic run in fifty ended in another state."}, "notes": ["A learned potential took the relaxation's first steps, and DFT finished it. No distortion of lower symmetry was looked for, except any that an order of spins or orbitals brings, so the crystal may be unstable against one.", "The values with spin–orbit coupling rest on a further run, with no atom moved. All the others leave it out.", "The hull is built from a list of measured and predicted phases of these elements, in the same method. Most of those were relaxed by a learned potential and then loosely by DFT, which in a few left the potential's cell as it was.", "A label such as Na1 counts that element's sites, in the structure's order.", "Our list of phases has no other structure of this formula, so none was compared.", "Sm is calculated as trivalent, with its 4f electrons held in the core, so their moment and levels are left out. Its PAW file is pslibrary's, regenerated with an added f projector that was set by agreement with VASP.", "Holding 4f in the core leaves false steps in formation energy from one lanthanide to the next. The energy above the hull mostly cancels these steps. A frozen 4f shell overstates the lanthanides' contraction. In our r²SCAN tests against measured cells, insulators' volumes were typically 2% too large with Pr or Nd and 1 to 2% too small with Dy to Tm, against 0.5% too large with Y, La or Lu. Sm's empty 4f level may really lie below the conduction band, and narrow the gap.", "The gap in r²SCAN is typically 20 to 30% too narrow, by our tests.", "Its values with spin–orbit coupling are our DFT code's without it, plus the changes that VASP finds in r²SCAN, since our DFT code can't add it with our PAW files that hold 4f electrons in the core."], "values": {"formation_energy_eV_per_atom": -1.429, "energy_above_hull_meV_per_atom": 30, "band_gap_eV": 1.69, "gap_is_direct": false, "least_direct_gap_eV": 1.94, "density_g_per_cm3": 3.98, "volume_Å3_per_atom": 23.27, "magnetic_order_without_4f_moments": "none", "formation_energy_with_spin_orbit_eV_per_atom": -1.423, "band_gap_with_spin_orbit_eV": 1.64, "least_direct_gap_with_spin_orbit_eV": 1.89, "dimensions_of_bonding": 3, "is_polar": false, "nearest_neighbours_Å": {"Sb–S": 2.76, "Sm–S": 2.8, "Na–S": 2.91}, "neighbours": {"Na1": "6 S (4 at 2.93 and 2 at 2.95 Å) [NaS₆ octahedron, angles 86 to 94°]", "Na2": "6 S at 2.91 Å [NaS₆ octahedron, angles 86 to 94°]", "Sm": "6 S at 2.80 Å [SmS₆ octahedron, angles 87 to 93°]", "Sb": "6 S (2 at 2.76 and 4 at 2.78 Å) [SbS₆ octahedron]", "S1": "1 Sb at 2.76 Å, 2 Sm at 2.80 Å and 3 Na (2 at 2.91 and 1 at 2.95 Å)", "S2": "2 Sb at 2.78 Å, 1 Sm at 2.80 Å and 3 Na (1 at 2.91 and 2 at 2.93 Å)"}, "lowest_mixture_of_other_formulas": [{"formula": "NaSbS2", "space_group": "C2/c", "share_of_atoms": 0.5, "formation_energy_eV_per_atom": -0.808, "structure_is_from": "the Materials Project"}, {"formula": "NaSmS2", "space_group": "R-3m", "share_of_atoms": 0.5, "formation_energy_eV_per_atom": -2.111, "structure_is_from": "the Materials Project"}], "energy_above_that_mixture_meV_per_atom": 30}, "structure": {"cell": {"a": 6.988, "b": 4.015, "c": 7.027, "beta": 109.22}, "sites": [["Na", "1a", 0, 0, 0], ["Na", "1e", 0.5, 0.5, 0], ["Sm", "1f", 0, 0.5, 0.5], ["Sb", "1g", 0.5, 0, 0.5], ["S", "2m", 0.2481, 0, 0.7318], ["S", "2n", 0.2586, 0.5, 0.268]], "relaxed_in": "r²SCAN", "before_relaxation": {"source": "a calculated one from the Alexandria database", "space_group": "P2/m", "cell": {"a": 7.018, "b": 4.036, "c": 7.09, "beta": 109.12}, "sites": [["Na", "1a", 0, 0, 0], ["Na", "1e", 0.5, 0.5, 0], ["Sm", "1f", 0, 0.5, 0.5], ["Sb", "1g", 0.5, 0, 0.5], ["S", "2m", 0.2471, 0, 0.7299], ["S", "2n", 0.2592, 0.5, 0.2697]]}}, "notes_on_the_results": {"notes": ["Through its 6 S, Na1 shares edges with 6 Na, 4 Sm and 2 Sb, and corners with 6 Sb. Through its 6 S, Na2 shares edges with 6 Na, 2 Sm and 4 Sb, and corners with 6 Sm. Through its 6 S, Sm shares edges with 6 Na, 2 Sm and 4 Sb, and corners with 6 Na. Through its 6 S, Sb shares edges with 6 Na, 4 Sm and 2 Sb, and corners with 6 Na.", "The formation energy is relative to bcc Na, rhombohedral Sm, rhombohedral Sb and orthorhombic S₈.", "No moments survive from a start with parallel spins.", "The band gap is indirect, from the zone-boundary point k = (0, 0.5, 0) to the zone-boundary point k = (0.5, 0, 0). The least direct gap lies at the zone-boundary point k = (0.5, 0, 0). Here k is in the reciprocal axes of the conventional cell.", "In VASP's r²SCAN, the gap with spin–orbit coupling is 1.65 eV, against 1.70 eV without it."]}, "run_times": {"relaxation_and_ground_state": ["The learned potential PET-OMat, first guess at the structure, which DFT may not use (8 atoms): 8 s on 4 vCPUs (AMD EPYC).", "Our DFT code, r²SCAN single point, 2 runs (8 atoms): 14 s (224 k-points) and 23 s (54 k-points, spin-polarised) on 4 vCPUs.", "Our DFT code, r²SCAN relaxation (8 atoms, 54 k-points, 5 steps): 10 s on 4 vCPUs (Intel Xeon).", "Our DFT code, r²SCAN single point with band energies, 3 runs (8 atoms, 54 k-points): from 8 s (bands at 11 k-points) to 18 s (bands at 37 k-points) on 4 vCPUs, summing to 39 s."]}}